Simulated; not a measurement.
{"formula": "Ta4Sb", "space_group": "I4/m", "property": "relaxed structure and formation energy", "method": {"name": "r²SCAN", "program": "our DFT code", "known_error": "On compounds other than oxides and halides in our tests, it missed measured formation enthalpies by 0.06 eV per atom and volumes by 1.6% on average. Its competing phases and elements may have used any of our builds. Put on one zero, their energies agreed within 0.13 meV per atom in nine of ten, but about one magnetic run in fifty ended in another state."}, "notes": ["A learned potential took the relaxation's first steps, and DFT finished it. No distortion of lower symmetry was looked for, except any that an order of spins or orbitals brings, so the crystal may be unstable against one.", "The values with spin–orbit coupling rest on a further run, with no atom moved. All the others leave it out. In our tests on six compounds, our DFT code and VASP differed by 0.01 eV per atom on average in the coupling's effect on the formation energy.", "The hull is built from a list of measured and predicted phases of these elements, in the same method. Most of those were relaxed by a learned potential and then loosely by DFT, which in a few left the potential's cell as it was.", "In our tests the cohesive energies of 22 transition metals missed by 0.4 eV per atom on average, and a compound carries its elements' errors in proportion.", "The states at the Fermi level are averaged over about 0.1 eV.", "The formation energy is relative to bcc Ta and rhombohedral Sb.", "Our list of phases has no other structure of this formula, so none was compared."], "structure": {"cell": {"a": 7.298, "c": 3.488}, "sites": [["Ta", "8h", 0.1915, 0.3968, 0], ["Sb", "2a", 0, 0, 0]], "relaxed_in": "r²SCAN", "before_relaxation": {"source": "a calculated one from the Alexandria database", "space_group": "I4/m", "cell": {"a": 7.338, "c": 3.508}, "sites": [["Ta", "8h", 0.1906, 0.3991, 0], ["Sb", "2a", 0, 0, 0]]}}, "values": {"formation_energy_eV_per_atom": -0.04, "energy_above_hull_meV_per_atom": 108, "cohesive_energy_eV_per_atom": 6.91, "band_gap_eV": 0.0, "states_at_fermi_level_per_eV_per_atom": 0.64, "unenhanced_sommerfeld_coefficient_mJ_per_K2_per_mol_of_atoms": 1.52, "density_g_per_cm3": 15.12, "volume_Å3_per_atom": 18.58, "magnetic_order": "none", "formation_energy_with_spin_orbit_eV_per_atom": -0.054, "band_gap_with_spin_orbit_eV": 0.0, "states_at_fermi_level_with_spin_orbit_per_eV_per_atom": 0.59, "dimensions_of_bonding": 3, "is_polar": false, "nearest_neighbours_Å": {"Ta–Ta": 2.84, "Ta–Sb": 2.95}, "neighbours": {"Ta": "11 Ta at 2.84 to 3.49 Å and 3 Sb (2 at 2.95 and 1 at 3.22 Å)", "Sb": "12 Ta (8 at 2.95 and 4 at 3.22 Å) and 2 Sb at 3.49 Å"}, "lowest_mixture_of_other_formulas": [{"formula": "Ta3Sb", "space_group": "Pm-3n", "share_of_atoms": 0.6, "formation_energy_eV_per_atom": -0.164, "structure_is_from": "the Materials Project"}, {"formula": "Ta7Sb", "space_group": "F4_132", "share_of_atoms": 0.4, "formation_energy_eV_per_atom": -0.125, "structure_is_from": "our own calculations"}], "energy_above_that_mixture_meV_per_atom": 108}, "notes_on_the_results": {"notes": ["No lower state came from starting with parallel or opposed spins."]}, "run_times": {"relaxation_and_ground_state": ["The learned potential PET-MAD, first guess at the structure, which DFT may not use (5 atoms): 11 s on 4 vCPUs (Intel Xeon).", "Our DFT code, r²SCAN single point, 10 runs: from 6 s (5 atoms, 320 k-points, light settings) to 25 s (5 atoms, 320 k-points, spin-polarised, light settings) on 4 vCPUs (Intel Xeon), summing to 2.4 min.", "Our DFT code, r²SCAN single point (10 atoms, 160 k-points, spin-polarised, light settings): 4 s on 16 vCPUs (AMD EPYC).", "Our DFT code, r²SCAN relaxation (5 atoms, 375 k-points, 7 steps): 18 s on 4 vCPUs (Intel Xeon).", "Our DFT code, r²SCAN single point with band energies (5 atoms, 648 k-points, bands at 317 k-points): 23 s on 4 vCPUs (Intel Xeon).", "Our DFT code, r²SCAN single point with density of states (5 atoms, 192 k-points, 1,536-point k-mesh for the density of states): 12 s on 4 vCPUs (Intel Xeon).", "Our DFT code, r²SCAN+SOC single point with density of states (5 atoms, 192 k-points, 1,536-point k-mesh for the density of states): 11 s on 16 vCPUs (Intel Xeon).", "Together these used 18 vCPU-minutes."]}}